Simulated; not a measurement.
{"formula": "FeRhIr3B3", "space_group": "Pmmm", "property": "relaxed structure and formation energy", "method": {"name": "r²SCAN", "program": "our DFT code", "known_error": "On magnetic metals in our tests, it missed measured formation enthalpies by 0.08 eV per atom and volumes by 2% on average. Its competing phases and elements may have used any of our builds. Put on one zero, their energies agreed within 0.13 meV per atom in nine of ten, but about one magnetic run in fifty ended in another state."}, "notes": ["A learned potential took the relaxation's first steps, and DFT finished it. No distortion of lower symmetry was looked for, except any that an order of spins or orbitals brings, so the crystal may be unstable against one.", "The values with spin–orbit coupling rest on a further run, with no atom moved and the spins started along c. All the others leave it out. In our tests on six compounds, our DFT code and VASP differed by 0.01 eV per atom on average in the coupling's effect on the formation energy.", "The hull is built from a list of measured and predicted phases of these elements, in the same method. Most of those were relaxed by a learned potential and then loosely by DFT, which in a few left the potential's cell as it was.", "In our tests the cohesive energies of 22 transition metals missed by 0.4 eV per atom on average, and a compound carries its elements' errors in proportion.", "The states at the Fermi level are averaged over about 0.1 eV.", "A label such as Fe1 counts that element's sites, in the structure's order.", "Our list of phases has no other structure of this formula, so none was compared.", "r²SCAN puts the magnetic metals Cr, Fe and Co too low in energy beside many of their compounds, so one that has been made can seem unstable, most of all where that element is among its competing phases. In our tests, the formation energies of CoSb, Co₂P, Zr₂Co, HfCo₂, FeGe, FeSi and Cr₃Si lay about 0.1 to 0.2 eV per atom above measured ones, but those of Pt's alloys with Cr or Fe (CrPt₃, FePt, FePt₃ and Fe₃Pt) lay about as far below.", "r²SCAN can give a metal moments that are too large, or that the real one lacks, and can choose the wrong order."], "caution": "Some of these results are doubtful; see the notes after them.", "values": {"formation_energy_eV_per_atom": -0.274, "energy_above_hull_meV_per_atom": 20, "cohesive_energy_eV_per_atom": 6.53, "band_gap_eV": 0.0, "states_at_fermi_level_per_eV_per_atom": 0.33, "unenhanced_sommerfeld_coefficient_mJ_per_K2_per_mol_of_atoms": 0.79, "density_g_per_cm3": 14.07, "volume_Å3_per_atom": 11.33, "magnetic_order": "antiferromagnetic", "kind_of_order_is_decided_in_this_method": false, "net_moment_μB_per_formula_unit": 0.0, "formation_energy_with_spin_orbit_eV_per_atom": -0.257, "band_gap_with_spin_orbit_eV": 0.0, "states_at_fermi_level_with_spin_orbit_per_eV_per_atom": 0.35, "dimensions_of_bonding": 3, "is_polar": false, "nearest_neighbours_Å": {"Ir–B": 2.11, "Rh–B": 2.19, "Fe–Rh": 2.71, "Fe–Ir": 2.77}, "neighbours": {"Fe1": "8 Ir at 2.77 Å, 4 Fe (2 at 2.78 and 2 at 2.82 Å) and 2 B at 2.83 Å", "Fe2": "8 Rh at 2.71 Å, 4 Fe (2 at 2.78 and 2 at 2.82 Å) and 2 B at 2.79 Å", "Rh": "4 B at 2.19 Å, 4 Fe at 2.71 Å, 4 Rh (2 at 2.78 and 2 at 2.82 Å) and 2 Ir at 2.90 Å", "Ir1": "4 B at 2.11 Å, 6 Ir (2 at 2.78, 2 at 2.82 and 2 at 2.94 Å) and 2 Rh at 2.90 Å", "Ir2": "6 B at 2.23 Å and 8 Ir at 2.78 to 2.99 Å [IrB₆ trigonal prism]", "Ir3": "4 B at 2.17 Å, 4 Fe at 2.77 Å and 6 Ir (2 at 2.78, 2 at 2.82 and 2 at 2.99 Å)", "B1": "6 Ir (4 at 2.17 and 2 at 2.23 Å) and 1 Fe at 2.83 Å", "B2": "6 Ir (2 at 2.11 and 4 at 2.23 Å)", "B3": "2 Ir at 2.11 Å, 4 Rh at 2.19 Å and 1 Fe at 2.79 Å"}, "lowest_mixture_of_other_formulas": [{"formula": "Ir4B3", "space_group": "Fmm2", "share_of_atoms": 0.515, "formation_energy_eV_per_atom": -0.26, "structure_is_from": "our own calculations"}, {"formula": "RhB", "space_group": "P6_3/mmc", "share_of_atoms": 0.25, "formation_energy_eV_per_atom": -0.435, "structure_is_from": "the Materials Project"}, {"formula": "FeIr", "space_group": "Pm-3m", "share_of_atoms": 0.162, "formation_energy_eV_per_atom": -0.2, "structure_is_by_analogy": true}, {"formula": "Fe3B2", "space_group": "P4/mbm", "share_of_atoms": 0.073, "formation_energy_eV_per_atom": -0.254, "structure_is_from": "OQMD"}], "energy_above_that_mixture_meV_per_atom": 20}, "structure": {"cell": {"a": 2.781, "b": 2.823, "c": 23.086}, "sites": [["Fe", "1a", 0, 0, 0], ["Fe", "1d", 0.5, 0, 0.5], ["Rh", "2r", 0, 0.5, 0.4199], ["Ir", "2q", 0, 0, 0.3102], ["Ir", "2s", 0.5, 0, 0.1981], ["Ir", "2t", 0.5, 0.5, 0.0841], ["B", "2q", 0, 0, 0.1227], ["B", "2r", 0, 0.5, 0.242], ["B", "2s", 0.5, 0, 0.3792]], "relaxed_in": "r²SCAN", "before_relaxation": {"source": "a calculated one, made by putting other elements into a structure from the Materials Project or the Crystallography Open Database and relaxing it with the learned potential PET-OMat", "space_group": "Pmmm", "cell": {"a": 2.793, "b": 2.825, "c": 23.242}, "sites": [["Fe", "1a", 0, 0, 0], ["Fe", "1d", 0.5, 0, 0.5], ["Rh", "2r", 0, 0.5, 0.4208], ["Ir", "2q", 0, 0, 0.3107], ["Ir", "2s", 0.5, 0, 0.1973], ["Ir", "2t", 0.5, 0.5, 0.083], ["B", "2q", 0, 0, 0.1224], ["B", "2r", 0, 0.5, 0.2423], ["B", "2s", 0.5, 0, 0.3793]]}}, "notes_on_the_results": {"notes": ["The formation energy is relative to ferromagnetic bcc Fe, fcc Rh, fcc Ir and α-rhombohedral B.", "The magnetic order is undecided, since the lowest states are too close to rank with confidence."]}, "run_times": {"relaxation_and_ground_state": ["The learned potential PET-OMat, first guess at the structure, which DFT may not use (16 atoms): 9 s on 4 vCPUs (Intel Xeon).", "Our DFT code, r²SCAN single point, 2 runs (16 atoms): 16 s (242 k-points, light settings) and 19 s (56 k-points, spin-polarised) on 4 vCPUs.", "Our DFT code, r²SCAN single point, 24 runs (spin-polarised): from 12 s (16 atoms, 252 k-points, light settings) to 91 s (64 atoms, 84 k-points, light settings) on 16 vCPUs, summing to 14 min.", "Our DFT code, r²SCAN relaxation, 2 runs (spin-polarised, 5 steps): 24 s (16 atoms, 200 k-points) and 81 s (32 atoms, 100 k-points) on 16 vCPUs (AMD EPYC).", "Our DFT code, r²SCAN single point with band energies (32 atoms, 270 k-points, bands at 177 k-points, spin-polarised): 3.4 min on 16 vCPUs (AMD EPYC).", "Our DFT code, r²SCAN single point with density of states (32 atoms, 90 k-points, 720-point k-mesh for the density of states, spin-polarised): 2.1 min on 16 vCPUs (AMD EPYC).", "Our DFT code, r²SCAN+SOC single point with density of states (32 atoms, 90 k-points, 720-point k-mesh for the density of states): 5.2 min on 16 vCPUs (AMD EPYC).", "Together these used 7.3 vCPU-hours."]}}